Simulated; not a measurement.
{"formula": "Pb2ZrTiO6", "space_group": "R3m", "property": "point defect", "of": {"defect": "interstitial Ru"}, "method": {"name": "HSE06 supercell at one k-point, with the atoms relaxed from where r²SCAN left them after a search in PBEsol, and corrected for its size, with r²SCAN's changes of energy in a larger supercell of 130 atoms", "program": "VASP 6.6.1, with our DFT code for the band gap and the permittivities, and pydefect 0.10.1 for the correction", "known_error": "Twelve levels of V to Ni in five semiconductors, none an oxide or halide, lay 0.2 eV too near the valence band on average and up to 0.75; those tests had no larger supercell, no relaxation in the hybrid and no 4d or 5d guest. This method failed a later check on impurities of many sorts, though it would have passed without the cases in Ge. It missed 11 of 52 measured levels, and we allowed at most a fifth. With each missed one put at a band edge, it was off by 17% of the gap on average, and a guess of mid-gap by 24%. That leaves out 54 more, which it hadn't settled or hadn't been run for. Of the 33 in hosts other than Ge it missed 2, and was off by 9%, against that guess's 24%."}, "notes": ["Charges from +4 to 0 were calculated, in a supercell of 60 atoms whose images lie 10.0 Å apart. There, at one mean-value k-point, away from Γ, VASP relaxed 42 defect structures with PBEsol, and then, with r²SCAN, the best at each charge that the defect held. A relaxation stops, often at its first step in the second functional, once it is predicted to gain under 4 meV more in the first or 8 meV in the second, and that gain is counted. One that runs out of steps may have up to 50 meV left. The size correction (after Kumagai and Oba) uses a static permittivity of 30 to 171 by axis.", "No charge more positive than +4 was calculated, though it may reach one, so a level may be missing. Each charge's spin was chosen at a k-point that splits degenerate levels, and in PBEsol unless another came close there, so a higher one may be the true one. Only its likeliest places were calculated, so a lower one may have been missed. Only the nearest neighbours are listed, so longer bonds may be left out.", "In such a compound of Pb and Ti, HSE06's gap may be too wide as well as too narrow, and the levels' depths err with it.", "The remaining notes are on the crystal's structure and ground state.", "In a wide-gap oxide of Ti, V, Nb, Ta, Mo or W, the gap in r²SCAN is typically 0 to 15% below the measured edge of absorption, by our tests."], "caution": "Some of these results are doubtful; see the notes after them.", "structure": {"cell": {"a": 5.735, "c": 14.245}, "sites": [["Pb", "3a", 0, 0, 0], ["Pb", "3a", 0, 0, 0.4975], ["Zr", "3a", 0, 0, 0.7296], ["Ti", "3a", 0, 0, 0.2297], ["O", "9b", 0.1667, 0.8333, 0.2936], ["O", "9b", 0.1768, 0.8232, 0.7987]], "relaxed_in": "r²SCAN", "starting_structure": "a calculated one from the Materials Project"}, "values": {"host_band_gap_eV": 3.9, "stable_charges": [4, 2, 1, 0], "further_charges_may_be_stable": true, "transition_levels": [{"charges": "+4/+2", "above_valence_band_eV": 1.34, "below_conduction_band_eV": 2.57}, {"charges": "+2/+1", "above_valence_band_eV": 2.24, "below_conduction_band_eV": 1.66}, {"charges": "+1/0", "above_valence_band_eV": 2.65, "below_conduction_band_eV": 1.25}], "capture_of_a_carrier": {"charge_before": 1, "captures": "hole", "zero_phonon_line_eV": 2.24, "relaxation_energy_eV": 0.61, "mean_phonon_energy_meV": 46, "huang_rhys_factor": 13.2, "classical_barrier_to_nonradiative_capture_eV": 1.08, "emission_peak_if_radiative_eV": 1.63, "emission_width_at_300_K_eV": 0.47}}, "ground_state": {"method": "r²SCAN", "program": "our DFT code", "energy_above_hull_meV_per_atom": 31, "magnetic_order": "none"}, "notes_on_the_results": {"notes": ["VASP then relaxed the perfect cell and five of the defect's structures in HSE06, on the same lattice. The perfect cell's atoms moved by up to 0.03 Å, which gained 0.04 eV, and the defect's structures were given the same moves beforehand. The valence-band top is the perfect cell's highest level, moved by r²SCAN's step from its k-point to the true top. The gap of 3.90 eV is HSE06's by our DFT code on r²SCAN's structure, plus the 0.02 eV by which relaxing widened it at the cell's k-point. These values leave out spin–orbit coupling, which narrows the ground state's gap by 0.04 eV.", "With r²SCAN, VASP also relaxed the states that are stable or nearly so in a larger supercell, of 130 atoms whose images lie 12.8 Å apart, and corrected them likewise. That changed their energies by −0.03 eV at +4, +0.19 eV at +3, +0.18 eV at +2, +0.13 eV at +1 and +0.09 eV at 0. HSE06 wasn't run in that cell, and its energies at those charges are given the same changes. A still larger cell might move a level by up to as much again, either way.", "As the Fermi level rises through the gap, the defect's charge goes from +4 to +2, then +1, then 0. (+4/+2) lies 1.34 eV above the valence-band top and 2.57 eV below the conduction-band bottom. It takes more than one electron at once, but there the charge +3 lies 0.09 eV higher, so near that a negative U isn't shown. (+2/+1) lies 2.24 eV above the valence-band top and 1.66 eV below the conduction-band bottom. (+1/0) lies 2.65 eV above the valence-band top and 1.25 eV below the conduction-band bottom. No negative state was found to be stable in the gap.", "Counting from the valence-band top, the study from r²SCAN's energies, in HSE06's gap of 3.88 eV on r²SCAN's structure, has (+4/+2) at 1.44 eV; (+2/+1) at 2.11 eV; (+1/0) at 2.50 eV.", "At a charge of +2, it has 4 O at 2.11 Å, and one Pb atom has moved 0.7 Å away from it. At a charge of +1, with one unpaired electron and 60% of the atoms' spin on one Ru, it has 4 O at 2.10 to 2.13 Å, and one Pb atom has moved 0.8 Å away from it. At a charge of 0, it has 4 O at 2.13 Å, and one Pb atom has moved 0.8 Å away from it. At a charge of +4, with two unpaired electrons and 73% of the atoms' spin on one Ru, it has 4 O at 1.89 to 2.04 Å, and one Pb atom has moved 0.9 Å away from it.", "The defect's own relaxation in HSE06 gained 0.06 eV at +4, 0.05 eV at +3, 0.04 eV at +2, 0.03 eV at +1 and 0.05 eV at 0.", "At a charge of +1 the defect can capture a hole from the valence-band top, which frees 2.24 eV. The atoms then move, by 3.9 amu^½ Å in mass-weighted distance, and give 0.61 eV to phonons, so the emission peaks at 1.63 eV. Of that relaxation, 0.30 eV is the correction for the cell's size, mostly for the ions' polarisation beyond it. The motion and its forces are only those within the cell. By the forces that set off that motion, the phonons' mean energy is 46 meV, and so the Huang–Rhys factor is 13. That makes the band 0.40 eV wide at half its height in the cold, and 0.47 eV at 300 K. The two states' parabolas cross 1.1 eV up, which is the classical barrier to capture without light. Any error in HSE06's gap passes into these energies. Stiff modes rule the phonons' mean energy, so the Huang–Rhys factor is a lower bound. This isn't the light of a transition within Ru's own d or f shells, which wasn't calculated. In our one test, HSE06 put the emission of C in GaN 0.6 eV too low.", "At a charge of +4 and 0 at least one starting structure didn't settle, or rearranged the whole cell, and is left out. Where Ru has a partly filled d or f shell, its levels are less sure, since its starting structures and spins come from semilocal functionals, and a hybrid too can misplace such a shell. No run was made at a negative charge, since the search stops where PBEsol shows no level of the defect's own for more electrons, so such a state isn't ruled out.", "In r²SCAN another spin lay about as low at a charge of +4. The hybrid may not have been run with that spin, so such a charge may be more stable than it seems here.", "The functionals r²SCAN, HSE06 and DD-RSH-CAM agree that this defect can turn positive (a donor level), but not on its charges: in r²SCAN and HSE06 it is stable at a charge of +4, +2, +1 and 0; in DD-RSH-CAM at +4, +3, +2, +1 and 0. A level counts here however deep it is, and needn't dope the crystal. Further charges may be stable in each. Of the levels that can be compared, (+1/0) differs most: r²SCAN, HSE06 and DD-RSH-CAM put it 64%, 68% and 71% of the way up their gaps, and differ by 7% of the gap. These results aren't independent: each hybrid starts from r²SCAN's structures and spins and tries no other charge, and r²SCAN takes HSE06's band edges.", "Across a series of dopants between the atoms in this crystal, r²SCAN, HSE06 and DD-RSH-CAM only partly agree on the trend of the levels that all three give as values. Among 6 dopants, 13 pairs of those levels have the same charges and lie at least 5% of the gap apart in some functional, and all three put 9 of these pairs in the same order. That leaves out any level that one of them doesn't settle, on which they may agree less. On whether a dopant can turn positive, negative, both or neither anywhere in the gap, they agree for 5 of the 5 whose stable charges all three give.", "The remaining notes are on the crystal's structure and ground state.", "Another structure of this formula, one from the Materials Project in space group P4mm, lies 10 meV per atom below the crystal."]}, "run_times": {"this_property": ["Our DFT code, r²SCAN single point (10 atoms, 4×4×4 k-mesh): 6 s on 4 vCPUs (AMD EPYC).", "Our DFT code, HSE06 single point with band energies (10 atoms, 50 k-points, bands at 3 k-points): 34 s on 16 vCPUs (AMD EPYC).", "Our DFT code, r²SCAN single point with band energies (10 atoms, 5×5×5 k-mesh, bands at 4 k-points): 7 s on 4 vCPUs (AMD EPYC).", "Our DFT code, r²SCAN DFPT Γ-point phonons, permittivity and Born charges with their ground state (10 atoms, 4×4×4 k-mesh, further k-points of its own for the field's response): 17 s on 16 vCPUs (AMD EPYC).", "Our DFT code, r²SCAN DFPT Γ-point phonons with their ground state (10 atoms, 320 k-points): 36 s on 16 vCPUs (AMD EPYC).", "pydefect, finite-size charge corrections, 47 runs: 2 to 4 s each on 4 vCPUs, summing to 1.8 min.", "Its runs, timed or not, include those on the perfect crystal, and the semilocal search for the defect's structures."]}}